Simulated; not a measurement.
{"material": "amorphous Si₅₉Al₄₁ oxynitride with 49% N", "nominal_atomic_percent": {"Al": 16.79, "N": 28.93, "O": 30.11, "Si": 24.16}, "how_its_cells_were_made": "The learned potential PET-MAD-S 1.6 cooled 6 melts of about 100 atoms (starting temperature 3700 to 4100 K) at 82 to 91 K/ps, with its pressure corrected to DFT's, to 45% of their starting temperature, and then to 300 K in a few ps. VASP, in r²SCAN+rVV10 without spin, then relaxed each glass's atoms and volume at 0 K. Springs kept the hot anions from pairing. So fast a quench leaves more disorder than a real glass has, and the composition may really crystallise or unmix.", "cell": "Number 4 of 6. One cell's values scatter about the glass's.", "atoms_in_the_cell": {"Al": 17, "N": 29, "O": 30, "Si": 24}, "structure": {"method": "A learned potential's quench, last relaxed in r²SCAN+rVV10 by our DFT code.", "cubic_cell_side_angstrom": 10.464, "positions_angstrom": {"Al": [[9.73, 5.23, 2.06], [5.31, 6.35, 8.94], [9.93, 9.17, 3.41], [1.36, 9.6, 5.43], [2.25, 1.08, 3.3], [2.37, 7.73, 9.64], [4.65, 2.96, 2.42], [0.26, 3.81, 9.62], [7.07, 7.11, 1.11], [1.96, 10.46, 8.18], [2.27, 6.23, 5.12], [10.17, 2.95, 4.05], [4.46, 0.52, 4.9], [6.65, 5.16, 3.05], [9.31, 1.18, 9.97], [6.12, 0.83, 0.61], [7.99, 6.62, 7.18]], "N": [[8.17, 0.44, 7.0], [6.23, 5.71, 7.38], [6.35, 3.41, 2.92], [5.56, 6.17, 1.88], [5.03, 4.17, 5.77], [3.0, 6.8, 0.61], [3.87, 2.13, 3.99], [3.52, 4.35, 2.0], [3.75, 6.72, 6.12], [4.09, 7.88, 8.66], [6.69, 8.42, 2.44], [1.22, 2.8, 2.84], [9.79, 2.53, 5.85], [2.38, 9.28, 6.93], [9.23, 9.84, 9.43], [0.55, 7.6, 0.04], [2.97, 10.13, 4.26], [4.83, 10.0, 0.19], [2.52, 0.98, 1.38], [5.16, 2.96, 8.3], [6.24, 7.46, 9.99], [0.77, 4.18, 7.85], [1.08, 5.71, 2.35], [5.07, 2.31, 0.67], [9.55, 6.43, 8.25], [6.04, 6.38, 4.42], [9.79, 4.94, 0.21], [2.5, 4.54, 4.55], [4.71, 4.99, 10.01]], "O": [[7.33, 1.74, 4.82], [8.49, 5.81, 5.74], [7.44, 3.17, 7.01], [8.94, 2.46, 2.94], [3.03, 2.68, 6.58], [0.59, 0.02, 3.91], [1.68, 8.5, 2.24], [8.65, 7.46, 0.22], [9.79, 4.73, 3.86], [0.99, 1.22, 7.5], [3.28, 1.12, 8.88], [1.81, 7.88, 4.64], [2.21, 9.63, 9.78], [0.57, 6.09, 5.86], [3.99, 7.8, 3.24], [7.47, 1.06, 9.84], [1.82, 6.83, 8.05], [10.19, 9.23, 5.99], [6.3, 9.66, 8.5], [8.06, 5.82, 2.16], [1.61, 3.17, 0.02], [9.53, 9.38, 1.73], [10.29, 1.49, 0.83], [9.75, 7.43, 3.86], [4.75, 0.81, 6.6], [9.72, 2.47, 8.81], [5.76, 9.97, 4.41], [6.95, 0.74, 2.38], [7.81, 8.3, 6.7], [8.34, 9.71, 4.32]], "Si": [[2.71, 8.67, 3.51], [0.52, 5.82, 7.53], [9.69, 6.12, 4.78], [2.09, 4.39, 2.87], [6.03, 3.93, 7.13], [7.4, 2.21, 3.26], [5.23, 5.91, 5.8], [1.26, 2.13, 1.18], [5.53, 7.36, 3.13], [8.19, 1.97, 6.18], [4.15, 5.63, 1.06], [3.17, 7.84, 7.22], [3.3, 0.25, 0.06], [7.76, 10.31, 8.58], [4.06, 1.86, 7.57], [5.36, 8.78, 9.53], [1.56, 7.05, 1.45], [0.19, 2.63, 7.34], [3.6, 3.39, 5.18], [4.94, 3.38, 9.91], [9.73, 6.42, 9.93], [8.62, 9.5, 6.04], [9.67, 8.81, 0.25], [6.93, 9.77, 3.37]]}}, "density": {"method": "The volume that VASP's r²SCAN+rVV10 gave after the learned potential's quench.", "known_error": "It was 4% from the measured density (root mean square) in 45 oxide glasses and dense films.", "g_per_cm3": 2.93}, "thermal_conductivity": {"method": "Calculated by the harmonic theory of Allen and Feldman, in r²SCAN+rVV10 without spin, by our plane-wave PAW DFT code. That relaxed the cell's atoms again at its volume, to 0.003 eV/Å, and found its force constants by perturbation theory, at 500 eV and Γ. They were interpolated to 4×4×4 wavevectors, with the long-ranged forces of the Born charges. A mode's diffusivity sums its couplings to the others by the heat flux, and we gave that sum's delta function a Gaussian's standard deviation of 1.7 meV, which is four spacings of the lower half of the modes. The modes have Bose–Einstein statistics, and the structure is frozen at every temperature. Anharmonicity, the long free paths of sound waves, any electrons' heat and a film's interfaces are left out.", "known_error": "It usually reads low, and it failed its check on films. For about 55 bulk oxide glasses at room temperature, it gave a median 0.8 of the measured value, and 0.65 to 1.1 for eight in ten. About a quarter of those were measured as diffusivities, which we multiplied by our own heat capacities. For 19 oxide and nitride films the median was 0.8 too, but that range was 0.5 to 1.6, and it predicted the changes between one laboratory's films no better than assuming none. In–Zn and In–Ga–Zn oxides read 0.45 to 0.75, and no oxide of Hf or Zr could be checked. Other temperatures are nearly unchecked, and the cold values can be much lower still, as Si₃N₄'s was at 100 K.", "cautions": ["Some of these results are doubtful; see the notes after them."], "at_300_k_w_per_m_k": 1.29, "along_x_y_and_z_at_300_k_w_per_m_k": [1.14, 1.27, 1.46], "by_temperature_w_per_m_k": {"100 K": 0.498, "150 K": 0.785, "200 K": 1.0, "250 K": 1.17, "300 K": 1.29, "400 K": 1.45, "500 K": 1.55, "600 K": 1.61}, "notes_on_the_results": {"cautions": ["In this cell, halving or doubling the Gaussian changes the value at 100 K by 15%."]}}, "dielectric_response": {"method": "Perturbation theory in r²SCAN+rVV10 by our DFT code, on a shifted 2×2×2 mesh, with the ions' part from the harmonic modes at Γ. One soft mode can dominate that part in a cell.", "known_error": "These weren't themselves checked against measurements. In 356 oxide cells both constants were a median 2% above those of a method in VASP, whose static constant erred by about 25% against measured oxides. That one was 1.6 to 1.8 times too high for five of nine films with much La or Zr, and only 0.4 to 0.6 of the four highest measured constants, those of Nb₂O₅, SrTa₂O₆, LaLuO₃ and a bismuth borate.", "electronic_dielectric_constant": 3.3, "static_dielectric_constant": 7.42, "mean_born_charges_e": {"Al": 2.78, "N": -2.26, "O": -1.93, "Si": 3.17}}, "run_times": ["r²SCAN+rVV10 relaxation, perturbation theory with a field and Allen–Feldman sums in our DFT code (100 atoms): 370 s on 16 vCPUs (AMD EPYC)."]}